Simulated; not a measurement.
{"formula": "Sr2CoMoO6", "space_group": "C2/m", "property": "a calculation that gave no result", "of": {"calculation": "a core-hole calculation", "settings": {"element": "Mo", "functional": "hse06"}}, "method": {"name": "a core-hole calculation in HSE06, for the crystal as relaxed in r²SCAN+U (U = 2.3 eV on Co and 2.7 eV on Mo)", "program": "dft"}, "notes": ["The remaining notes are on the crystal's structure and ground state.", "In our tests on oxides, the gap in r²SCAN with a U missed measured ones by 0.5 eV on average, and was about as often too wide as too narrow.", "r²SCAN+U can choose the wrong magnetic order, or give one to a crystal that really has none.", "With a U, an order of the d orbitals can distort a crystal far more than it really does."], "structure": {"cell": {"a": 9.689, "b": 5.58, "c": 5.632, "beta": 125.52}, "sites": [["Sr", "4i", 0.2512, 0, 0.7553], ["Co", "2a", 0, 0, 0], ["Mo", "2d", 0, 0.5, 0.5], ["O", "4i", 0.2602, 0, 0.3149], ["O", "8j", 0.0289, 0.2593, 0.7677]], "relaxed_in": "r²SCAN+U (U = 2.3 eV on Co and 2.7 eV on Mo)", "starting_structure": "a calculated one from the Materials Project"}, "ground_state": {"method": "r²SCAN+U", "program": "dft", "energy_above_hull_meV_per_atom": 0, "magnetic_order": "antiferromagnetic"}, "notes_on_the_results": {"notes": ["The electrons did not reach self-consistency.", "The remaining notes are on the crystal's structure and ground state.", "The crystal's relaxation began in space group Fm-3m with 10 atoms in the primitive cell, and didn't keep that symmetry."]}, "run_times": {"this_calculation": ["HSE06 single point (20 atoms, 36 k-points, spin-polarised): 4.9 min on 16 vCPUs (AMD EPYC).", "PBEsol+U DFPT permittivity and Born charges with their ground state (20 atoms, 72 k-points, further k-points of its own for the field's response, spin-polarised): 3.2 min on 16 vCPUs (AMD EPYC).", "pydefect, image-charge correction: 2 s on 4 vCPUs (Intel Xeon).", "HSE06 ΔSCF core-level binding energy from a ground state and a core-hole run, with its SCF unconverged (60 atoms, 12 k-points, spin-polarised): 5.3 min on 32 vCPUs (AMD EPYC).", "Together these used 5.0 vCPU-hours."]}}